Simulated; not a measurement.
{"formula": "C12H17NO4S", "space_group": "P2_1", "property": "relaxed structure and formation energy", "method": {"name": "r²SCAN+rVV10", "program": "dft", "known_error": "On molecular and organic crystals with hydrogen in our tests, none with a Hubbard U, it put 14 formation energies 0.1 eV per atom below their measured enthalpies, and made volumes 5% too small, on average. Its competing phases and elements may have used any of our builds. Put on one zero, their energies agreed within 0.13 meV per atom in nine of ten, but about one magnetic run in fifty ended in another state."}, "notes": ["The hull is built from a list of measured and predicted phases of these elements, in the same method. Most of those were relaxed by a learned potential and then loosely by DFT, which in a few left the potential's cell as it was.", "The formation energy leaves out zero-point energy, which matters with so much hydrogen, and in our tests those of compounds rich in N–H bonds lay 0.06 to 0.19 eV per atom below their measured enthalpies.", "The cohesive energy is relative to free atoms, and not to free molecules.", "An organic compound can lie far above the hull and still keep, since its bonds change only over high barriers.", "The groups are judged by their atoms' distances, and leave out bonds to metals.", "A label such as C1 counts that element's sites, in the structure's order.", "The formation energy is relative to graphite, H₂ molecules, O₂ molecules, N₂ molecules and orthorhombic S₈.", "Our list of phases has no other structure of this formula, so none was compared.", "In a crystal of molecules, the gap in r²SCAN+rVV10 was typically 35 to 45% narrower than by G₀W₀ in our tests."], "caution": "Some of these results are doubtful; see the notes after them.", "values": {"formation_energy_eV_per_atom": -0.345, "energy_above_hull_meV_per_atom": 127, "cohesive_energy_eV_per_atom": 4.67, "band_gap_eV": 4.23, "gap_is_direct": false, "least_direct_gap_eV": 4.3, "density_g_per_cm3": 1.44, "volume_Å3_per_atom": 8.95, "magnetic_order": "none", "covalent_groups_of_non_metals_per_formula_unit": {"C8H12N": 1, "C4H5O4S": 1}, "dimensions_of_bonding": 0, "is_polar": true, "nearest_neighbours_Å": {"H–N": 1.02, "H–O": 1.06, "C–H": 1.08, "C–O": 1.23, "H–S": 1.35, "C–C": 1.39}, "neighbours": {"C1": "3 C (1 at 1.39, 1 at 1.40 and 1 at 1.51 Å)", "C2, C3, C6, C8 and C11": "1 H at 1.08 to 1.09 Å and 2 C at 1.39 to 1.40 Å (C–C–C 120°)", "C4": "1 H at 1.09 Å, 1 N at 1.50 Å and 2 C at 1.51 and 1.52 Å", "C5 and C7": "2 O at 1.23 to 1.31 Å (123 to 125° apart) and 1 C at 1.51 to 1.53 Å", "C9": "3 H at 1.09 Å and 1 C at 1.52 Å", "C10": "1 H at 1.09 Å, 2 C at 1.52 and 1.53 Å (C–C–C 112°) and 1 S at 1.83 Å", "C12": "2 H at 1.09 and 1.10 Å (106° apart) and 2 C at 1.51 and 1.52 Å (C–C–C 115°)", "H1, H4, H5, H7, H9, H10, H11, H12, H13, H14, H15 and H16": "1 C at 1.08 to 1.10 Å", "H2": "1 O at 1.06 Å, facing 1 O at 1.44 Å (O–H···O 176°)", "H3": "1 N at 1.04 Å, facing 1 O at 1.79 Å (N–H···O 162°)", "H6": "1 N at 1.05 Å, facing 1 O at 1.69 Å (N–H···O 160°)", "H8": "1 N at 1.02 Å, facing 1 O at 2.12 Å (N–H···O 126°)", "H17": "1 S at 1.35 Å, facing 1 O at 2.05 Å (S–H···O 146°)", "O1, O3 and O4": "1 C at 1.23 to 1.27 Å", "O2": "1 H at 1.06 Å and 1 C at 1.31 Å", "N": "3 H (1 at 1.02, 1 at 1.04 and 1 at 1.05 Å) and 1 C at 1.50 Å", "S": "1 H at 1.35 Å and 1 C at 1.83 Å"}, "lowest_mixture_of_other_formulas": [{"formula": "H2O", "space_group": "R-3", "share_of_atoms": 0.343, "formation_energy_eV_per_atom": -1.067, "structure_is_from": "the Materials Project"}, {"formula": "C", "share_of_atoms": 0.307}, {"formula": "CH4", "space_group": "I-43m", "share_of_atoms": 0.179, "formation_energy_eV_per_atom": -0.258, "structure_is_from": "the Materials Project"}, {"formula": "(NH4)2S", "space_group": "Fm-3m", "share_of_atoms": 0.118, "formation_energy_eV_per_atom": -0.377, "structure_is_from": "OQMD"}, {"formula": "(NH4)2S5", "space_group": "P2_1/c", "share_of_atoms": 0.054, "formation_energy_eV_per_atom": -0.3, "structure_is_from": "the Materials Project"}], "energy_above_that_mixture_meV_per_atom": 127}, "structure": {"cell": {"a": 8.489, "b": 7.83, "c": 9.426, "beta": 88.04}, "sites": [["C", "2a", -0.0256, 0, 0.3556], ["C", "2a", 0.0605, 0.9047, 0.2545], ["C", "2a", 0.0415, 0.0395, 0.4845], ["C", "2a", 0.1905, 0.56, 0.6716], ["C", "2a", 0.1729, 0.44, 0.132], ["C", "2a", 0.2126, 0.8508, 0.2816], ["C", "2a", 0.2667, 0.0985, 0.9854], ["C", "2a", 0.1933, 0.9845, 0.512], ["C", "2a", 0.3012, 0.4156, 0.7088], ["C", "2a", 0.2713, 0.2992, 0.1979], ["C", "2a", 0.2789, 0.8907, 0.4106], ["C", "2a", 0.3655, 0.1986, 0.0862], ["H", "2a", -0.0092, 0.3719, 0.8458], ["H", "2a", 0.0564, 0.0679, 0.9106], ["H", "2a", 0.0953, 0.777, 0.784], ["H", "2a", -0.0255, 0.1114, 0.5642], ["H", "2a", 0.236, 0.6263, 0.5772], ["H", "2a", 0.1806, 0.631, 0.8896], ["H", "2a", 0.1943, 0.2157, 0.2616], ["H", "2a", 0.2881, 0.7611, 0.789], ["H", "2a", 0.2776, 0.7757, 0.2026], ["H", "2a", 0.2601, 0.3515, 0.8057], ["H", "2a", 0.3063, 0.3235, 0.6222], ["H", "2a", 0.2435, 0.014, 0.6136], ["H", "2a", 0.42, 0.464, 0.724], ["H", "2a", 0.3962, 0.8459, 0.4333], ["H", "2a", 0.4396, 0.2863, 1.0227], ["H", "2a", 0.4451, 0.1083, 0.1348], ["H", "2a", 0.4871, 0.4855, 0.23], ["O", "2a", 0.0311, 0.456, 0.1787], ["O", "2a", 0.1187, 0.1453, 0.9821], ["O", "2a", 0.2374, 0.5305, 0.0382], ["O", "2a", 0.3237, 0.9839, 0.9113], ["N", "2a", 0.1872, 0.6895, 0.7896], ["S", "2a", 0.4003, 0.3958, 0.327]], "relaxed_in": "r²SCAN+rVV10", "before_relaxation": {"source": "a measured one from the Crystallography Open Database", "space_group": "P2_1", "cell": {"a": 9.055, "b": 8.23, "c": 9.302, "beta": 92.76}, "sites": [["C", "2a", 0.0189, 0, 0.3663], ["C", "2a", 0.0616, 0.886, 0.2647], ["C", "2a", 0.1179, 0.0398, 0.4791], ["C", "2a", 0.1313, 0.5802, 0.646], ["C", "2a", 0.1875, 0.3997, 0.1086], ["C", "2a", 0.2021, 0.819, 0.2746], ["C", "2a", 0.2457, 0.0725, 0.9524], ["C", "2a", 0.2589, 0.9719, 0.4886], ["C", "2a", 0.2609, 0.4629, 0.6466], ["C", "2a", 0.2845, 0.2601, 0.1675], ["C", "2a", 0.3007, 0.862, 0.3862], ["C", "2a", 0.3547, 0.1643, 0.0492], ["H", "2a", 0.006, 0.3543, 0.8114], ["H", "2a", 0.041, 0.0347, 0.918], ["H", "2a", 0.056, 0.7357, 0.784], ["H", "2a", 0.0892, 0.1142, 0.5507], ["H", "2a", 0.1394, 0.6558, 0.5626], ["H", "2a", 0.154, 0.6167, 0.867], ["H", "2a", 0.2202, 0.1842, 0.2206], ["H", "2a", 0.22, 0.7447, 0.787], ["H", "2a", 0.2308, 0.7431, 0.2043], ["H", "2a", 0.2557, 0.3886, 0.7286], ["H", "2a", 0.2568, 0.4003, 0.5569], ["H", "2a", 0.3263, 0.0013, 0.5657], ["H", "2a", 0.3537, 0.5241, 0.6548], ["H", "2a", 0.397, 0.8161, 0.3923], ["H", "2a", 0.4108, 0.2402, 0.9898], ["H", "2a", 0.4261, 0.086, 0.094], ["H", "2a", 0.498, 0.3987, 0.2], ["O", "2a", 0.0655, 0.4212, 0.1691], ["O", "2a", 0.1078, 0.1084, 0.9672], ["O", "2a", 0.2328, 0.4826, 0.0089], ["O", "2a", 0.2873, 0.9726, 0.8674], ["N", "2a", 0.1426, 0.6788, 0.7819], ["S", "2a", 0.423, 0.3418, 0.2956]]}}, "measured": ["The calculation began from the structure of COD 2018672 (Igawa et al., Acta Crystallographica C, 2012, doi:10.1107/S0108270112032933)."], "notes_on_the_results": {"notes": ["DFT reaches this structure both by itself and after a learned potential has taken the relaxation's first steps. No distortion of lower symmetry was looked for, except any that an order of spins or orbitals brings, so the crystal may be unstable against one.", "The crystal's relaxation moved far from the starting structure.", "Its volume ends 10% smaller and its cell's a ends 6% shorter than in the measured structure from which it began. The calculation leaves out thermal and zero-point expansion.", "The strongest bonds, judged by their lengths, form separate C₈H₁₂N and C₄H₅O₄S groups, and the shortest contact between those is H–O at 1.44 Å. That joins two of one kind of part, and not parts of different kinds. Between atoms other than H it is O–O at 2.50 Å.", "No moments survive from a start with parallel spins.", "The band gap is indirect, from Γ to the zone-boundary point k = (0.5, 0, 0.5). The least direct gap lies at a point near k = (0.43, 0, 0.42). Here k is in the reciprocal axes of the conventional cell."]}, "run_times": {"relaxation_and_ground_state": ["The learned potential PET-MAD, first guess at the structure, which DFT may not use (70 atoms): 57 s on 4 vCPUs (AMD EPYC).", "r²SCAN+rVV10 single point, 2 runs (70 atoms, 3×3×3 k-mesh, spin-polarised): 25 to 27 s each on 16 vCPUs (AMD EPYC).", "r²SCAN+rVV10 relaxation, 5 runs (70 atoms): from 13 s (12 k-points, 2 steps) to 85 s (3×3×3 k-mesh, 19 steps) on 16 vCPUs (AMD EPYC), summing to 3.0 min.", "r²SCAN+rVV10 single point with band energies, 3 runs (70 atoms, 3×3×3 k-mesh): from 20 s (bands at 11 k-points) to 54 s (bands at 69 k-points) on 16 vCPUs, summing to 95 s.", "Together these used 92 vCPU-minutes."]}}